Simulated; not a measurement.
{"formula": "Ba4PdGa3", "space_group": "Pmm2", "property": "relaxed structure and formation energy", "method": {"name": "r²SCAN", "program": "dft", "known_error": "On alloys and other crystals with few anions or none in our tests, it missed measured formation enthalpies by 0.05 eV per atom and volumes by 1.5% on average. Its competing phases and elements may have used any of our builds. Put on one zero, their energies agreed within 0.13 meV per atom in nine of ten, but about one magnetic run in fifty ended in another state."}, "notes": ["A learned potential took the relaxation's first steps, and DFT finished it. No distortion of lower symmetry was looked for, except any that an order of spins or orbitals brings, so the crystal may be unstable against one.", "The hull is built from a list of measured and predicted phases of these elements, in the same method. Most of those were relaxed by a learned potential and then loosely by DFT, which in a few left the potential's cell as it was.", "In our tests the cohesive energies of 22 transition metals missed by 0.4 eV per atom on average, and a compound carries its elements' errors in proportion.", "The states at the Fermi level are averaged over about 0.1 eV.", "A label such as Ba1 counts that element's sites, in the structure's order.", "The formation energy is relative to bcc Ba, fcc Pd (ferromagnetic in r²SCAN, unlike the real metal; the moments lower that metal by about 10 meV per Pd atom) and α-Ga.", "Our list of phases has no other structure of this formula, so none was compared."], "caution": "Some of these results are doubtful; see the notes after them.", "values": {"formation_energy_eV_per_atom": -0.488, "energy_above_hull_meV_per_atom": 37, "cohesive_energy_eV_per_atom": 3.08, "band_gap_eV": 0.0, "states_at_fermi_level_per_eV_per_atom": 0.96, "unenhanced_sommerfeld_coefficient_mJ_per_K2_per_mol_of_atoms": 2.27, "density_g_per_cm3": 5.28, "volume_Å3_per_atom": 34.02, "magnetic_order": "ferromagnetic", "kind_of_order_is_decided_in_this_method": false, "dimensions_of_bonding": 3, "is_polar": true, "nearest_neighbours_Å": {"Pd–Ga": 2.52, "Ga–Ga": 2.58, "Ba–Ga": 3.4, "Ba–Pd": 3.41}, "neighbours": {"Ba1": "1 Pd at 3.41 Å, 6 Ga (2 at 3.51 and 4 at 3.63 Å) and 6 Ba (2 at 4.10 and 4 at 4.15 Å)", "Ba2": "2 Pd at 3.41 Å, 5 Ga (1 at 3.57 and 4 at 3.62 Å) and 6 Ba (2 at 4.01 and 4 at 4.27 Å)", "Ba3": "7 Ga (2 at 3.47, 4 at 3.61 and 1 at 3.62 Å) and 6 Ba (2 at 4.10 and 4 at 4.27 Å)", "Ba4": "3 Ga (2 at 3.40 and 1 at 3.44 Å), 4 Pd at 3.62 Å and 6 Ba (2 at 4.01 and 4 at 4.15 Å)", "Pd": "2 Ga at 2.52 Å (128° apart) and 7 Ba (3 at 3.41 and 4 at 3.62 Å)", "Ga1 and Ga3": "2 Ga at 2.58 Å (123° apart) and 7 Ba at 3.44 to 3.63 Å", "Ga2": "2 Pd at 2.52 Å (128° apart) and 7 Ba (2 at 3.40 and 5 at 3.62 Å)"}, "lowest_mixture_of_other_formulas": [{"formula": "Ba8Ga7", "space_group": "P2_13", "share_of_atoms": 0.625, "formation_energy_eV_per_atom": -0.468, "structure_is_from": "the Materials Project"}, {"formula": "BaPdGa", "space_group": "P2_13", "share_of_atoms": 0.25, "formation_energy_eV_per_atom": -0.705, "structure_is_from": "Alexandria"}, {"formula": "Ba2Pd", "space_group": "R3m", "share_of_atoms": 0.125, "formation_energy_eV_per_atom": -0.452, "structure_is_from": "OQMD"}], "energy_above_that_mixture_meV_per_atom": 37}, "structure": {"cell": {"a": 4.532, "b": 5.201, "c": 11.547}, "sites": [["Ba", "1a", 0, 0, 0], ["Ba", "1b", 0, 0.5, 0.4865], ["Ba", "1c", 0.5, 0, 0.7042], ["Ba", "1d", 0.5, 0.5, 0.2004], ["Pd", "1a", 0, 0, 0.2955], ["Ga", "1b", 0, 0.5, 0.796], ["Ga", "1c", 0.5, 0, 0.3905], ["Ga", "1d", 0.5, 0.5, 0.9025]], "relaxed_in": "r²SCAN", "before_relaxation": {"source": "a calculated one from the Alexandria database", "space_group": "Pmm2", "cell": {"a": 4.562, "b": 5.155, "c": 11.821}, "sites": [["Ba", "1a", 0, 0, 0], ["Ba", "1b", 0, 0.5, 0.49], ["Ba", "1c", 0.5, 0, 0.7069], ["Ba", "1d", 0.5, 0.5, 0.2044], ["Pd", "1a", 0, 0, 0.2979], ["Ga", "1b", 0, 0.5, 0.7978], ["Ga", "1c", 0.5, 0, 0.3973], ["Ga", "1d", 0.5, 0.5, 0.9074]]}}, "notes_on_the_results": {"notes": ["Its moments are too faint for the states to be ranked, so the kind of order isn't decided.", "The relaxed crystal is itself among the listed phases, one from Alexandria.", "DFT often gives a metal weak moments that the real one lacks, so this one's may not be real."]}, "run_times": {"relaxation_and_ground_state": ["The learned potential PET-MAD, first guess at the structure, which DFT may not use (8 atoms): 19 s on 4 vCPUs (AMD EPYC).", "r²SCAN single point, 10 runs (8 atoms): from 12 s (120 k-points, light settings) to 51 s (120 k-points, spin-polarised, light settings) on 4 vCPUs (AMD EPYC), summing to 5.6 min.", "r²SCAN single point, 3 runs (spin-polarised): from 35 s (16 atoms, 60 k-points, light settings) to 51 s (16 atoms, 75 k-points, light settings) on 16 vCPUs (AMD EPYC), summing to 2.2 min.", "r²SCAN relaxation, 2 runs (8 atoms, spin-polarised): 57 s (128 k-points, 7 steps) and 61 s (336 k-points, 4 steps) on 16 vCPUs (AMD EPYC).", "r²SCAN single point with band energies (8 atoms, 336 k-points, bands at 158 k-points, spin-polarised): 55 s on 16 vCPUs (AMD EPYC).", "Together these used 1.8 vCPU-hours."]}}